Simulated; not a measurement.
{"material": "amorphous B₂Ti₂O₇ on 4H-SiC", "family": "amorphous insulators on GaN and silicon carbide", "design": {"channel": "4H-SiC", "host": "B", "guest": "Ti", "share": 0.5, "nitrogen": 0}, "what": "one periodic stack of amorphous B₂Ti₂O₇ and 4H-SiC(0001), with two interfaces", "formula": "Ti20B20C120H24O82Si120", "method": "Quenched from the melt with the learned potential PET-MAD, and partly relaxed in r²SCAN with the channel's inner planes held. The barriers use this stack's line-up, HSE06 edges for the channel, and dielectric-dependent PBE0 edges for the vibrating glass. The channel is two mirrored halves, whose backs are capped with hydrogen and face each other across a gap.", "check_against_measurements": {"summary": "Barriers for holes were compared with 18 photoemission values from three groups, mostly of simple oxides on GaN. A change of insulator within one group's values was 0.63 eV off, against 1.03 eV for predicting no change, but among the metal oxides alone it was hardly better than predicting no change. Barriers for electrons failed the same check (1.6 eV off, no better than no change), and oxynitrides, the interface's own dipole and the other properties are unchecked.", "properties": {"barrier for holes": {"bar": "missed, with an error in a change of 0.63 eV, where 0.5 was allowed and predicting no change gives 1.03", "least_change_taken_as_resolved": "0.65 eV"}}, "failed": {"barrier for electrons": "an error in a change of 1.63 eV, against a bar of 0.50 and 1.60 for predicting no change"}}, "known_limit": "Against 12 measured cases on GaN and SiC, ten of this method's conduction edges were within about 0.8 eV, as often high as low. MgO's was about 3 eV too low, and that of an oxide of Al and Ti 1.5 eV too high. So a change in the barrier for electrons between insulators was no better than predicting none.", "caveats": ["By our own rule, a cell is partly crystallised if its cations' strongest Bragg peak is over half a perfect crystal's. Glassy ones have 0.15 to 0.4 of it, and some lie between.", "The hybrid's gaps of these glasses can miss those of real films by about 2 eV either way. Silica's is 9.9 eV against a measured 8.9 (Afanas'ev and Stesmans, 2000), and MgO's barriers on GaN are 2.3 eV for holes and 0.1 for electrons, against a measured 1.2 and 2.8 (Supardan and colleagues, 2019)."], "quench_ps": 13.8, "partly_crystallised": false, "strongest_bragg_peak_of_the_cations": 0.19, "barriers_ev": {"electrons": 0.835, "holes": 2.2}, "r2scan_gap_at_one_k_point_ev": 2.376, "largest_force_left_ev_angstrom": 0.22, "structure_from_learned_potential": {"lattice_angstrom": [[9.228, 5.328, 0.0], [-9.228, 5.328, 0.0], [0.0, 0.0, 47.339]], "sites_fractional": [["Si", 0.9967, 0.5066, 0.5789], ["Si", 0.1669, 0.8378, 0.5793], ["Si", 0.0018, 0.0067, 0.5796], ["Si", 0.1666, 0.3373, 0.578], ["Si", 0.3253, 0.6678, 0.5799], ["Si", 0.3287, 0.1662, 0.5787], ["Si", 0.4963, 0.5016, 0.5782], ["Si", 0.6612, 0.8305, 0.5795], ["Si", 0.4983, 0.0053, 0.579], ["Si", 0.669, 0.3429, 0.5797], ["Si", 0.833, 0.6724, 0.5767], ["Si", 0.8326, 0.1678, 0.578], ["C", 0.1633, 0.6702, 0.5653], ["C", 0.3321, 0.0027, 0.5652], ["C", 0.166, 0.1703, 0.5647], ["C", 0.3317, 0.5049, 0.5654], ["C", 0.4965, 0.8355, 0.5669], ["C", 0.4974, 0.3337, 0.5663], ["C", 0.6636, 0.6677, 0.5649], ["C", 0.8304, 0.9986, 0.5663], ["C", 0.6665, 0.1717, 0.5664], ["C", 0.8326, 0.5046, 0.5644], ["C", 0.0016, 0.84, 0.5658], ["C", 0.9986, 0.338, 0.5661], ["Si", 0.166, 0.6673, 0.5258], ["Si", 0.3329, 0.0003, 0.5256], ["Si", 0.1667, 0.167, 0.5255], ["Si", 0.333, 0.501, 0.5257], ["Si", 0.4991, 0.8335, 0.5263], ["Si", 0.4994, 0.3331, 0.526], ["Si", 0.6659, 0.6668, 0.5254], ["Si", 0.8328, 0.9992, 0.526], ["Si", 0.6665, 0.1677, 0.5261], ["Si", 0.8334, 0.5005, 0.5253], ["Si", 0.0009, 0.8349, 0.5259], ["Si", 0.9998, 0.3345, 0.5259], ["C", 0.1667, 0.5, 0.5125], ["C", 0.3333, 0.8333, 0.5125], ["C", 0.1667, 1.0, 0.5125], ["C", 0.3333, 0.3333, 0.5125], ["C", 0.5, 0.6667, 0.5125], ["C", 0.5, 0.1667, 0.5125], ["C", 0.6667, 0.5, 0.5125], ["C", 0.8333, 0.8333, 0.5125], ["C", 0.6667, 1.0, 0.5125], ["C", 0.8333, 0.3333, 0.5125], ["C", 0.0, 0.6667, 0.5125], ["C", 0.0, 0.1667, 0.5125], ["Si", 0.1667, 0.5, 0.4725], ["Si", 0.3333, 0.8333, 0.4725], ["Si", 0.1667, 1.0, 0.4725], ["Si", 0.3333, 0.3333, 0.4725], ["Si", 0.5, 0.6667, 0.4725], ["Si", 0.5, 0.1667, 0.4725], ["Si", 0.6667, 0.5, 0.4725], ["Si", 0.8333, 0.8333, 0.4725], ["Si", 0.6667, 1.0, 0.4725], ["Si", 0.8333, 0.3333, 0.4725], ["Si", 0.0, 0.6667, 0.4725], ["Si", 0.0, 0.1667, 0.4725], ["C", 0.1667, 0.6667, 0.4592], ["C", 0.3333, 0.0, 0.4592], ["C", 0.1667, 0.1667, 0.4592], ["C", 0.3333, 0.5, 0.4592], ["C", 0.5, 0.8333, 0.4592], ["C", 0.5, 0.3333, 0.4592], ["C", 0.6667, 0.6667, 0.4592], ["C", 0.8333, 0.0, 0.4592], ["C", 0.6667, 0.1667, 0.4592], ["C", 0.8333, 0.5, 0.4592], ["C", 0.0, 0.8333, 0.4592], ["C", 0.0, 0.3333, 0.4592], ["Si", 0.1667, 0.6667, 0.4193], ["Si", 0.3333, 0.0, 0.4193], ["Si", 0.1667, 0.1667, 0.4193], ["Si", 0.3333, 0.5, 0.4193], ["Si", 0.5, 0.8333, 0.4193], ["Si", 0.5, 0.3333, 0.4193], ["Si", 0.6667, 0.6667, 0.4193], ["Si", 0.8333, 0.0, 0.4193], ["Si", 0.6667, 0.1667, 0.4193], ["Si", 0.8333, 0.5, 0.4193], ["Si", 0.0, 0.8333, 0.4193], ["Si", 0.0, 0.3333, 0.4193], ["C", 1.0, 0.5, 0.4061], ["C", 0.1667, 0.8333, 0.4061], ["C", 0.0, 0.0, 0.4061], ["C", 0.1667, 0.3333, 0.4061], ["C", 0.3333, 0.6667, 0.4061], ["C", 0.3333, 0.1667, 0.4061], ["C", 0.5, 0.5, 0.4061], ["C", 0.6667, 0.8333, 0.4061], ["C", 0.5, 1.0, 0.4061], ["C", 0.6667, 0.3333, 0.4061], ["C", 0.8333, 0.6667, 0.4061], ["C", 0.8333, 0.1667, 0.4061], ["Si", 1.0, 0.5, 0.3661], ["Si", 0.1667, 0.8333, 0.3661], ["Si", 0.0, 0.0, 0.3661], ["Si", 0.1667, 0.3333, 0.3661], ["Si", 0.3333, 0.6667, 0.3661], ["Si", 0.3333, 0.1667, 0.3661], ["Si", 0.5, 0.5, 0.3661], ["Si", 0.6667, 0.8333, 0.3661], ["Si", 0.5, 1.0, 0.3661], ["Si", 0.6667, 0.3333, 0.3661], ["Si", 0.8333, 0.6667, 0.3661], ["Si", 0.8333, 0.1667, 0.3661], ["C", 0.1667, 0.6667, 0.3528], ["C", 0.3333, 0.0, 0.3528], ["C", 0.1667, 0.1667, 0.3528], ["C", 0.3333, 0.5, 0.3528], ["C", 0.5, 0.8333, 0.3528], ["C", 0.5, 0.3333, 0.3528], ["C", 0.6667, 0.6667, 0.3528], ["C", 0.8333, 0.0, 0.3528], ["C", 0.6667, 0.1667, 0.3528], ["C", 0.8333, 0.5, 0.3528], ["C", 0.0, 0.8333, 0.3528], ["C", 0.0, 0.3333, 0.3528], ["H", 0.1667, 0.6667, 0.3302], ["H", 0.3333, 0.0, 0.3302], ["H", 0.1667, 0.1667, 0.3302], ["H", 0.3333, 0.5, 0.3302], ["H", 0.5, 0.8333, 0.3302], ["H", 0.5, 0.3333, 0.3302], ["H", 0.6667, 0.6667, 0.3302], ["H", 0.8333, 0.0, 0.3302], ["H", 0.6667, 0.1667, 0.3302], ["H", 0.8333, 0.5, 0.3302], ["H", 0.0, 0.8333, 0.3302], ["H", 0.0, 0.3333, 0.3302], ["Si", 0.9979, 0.4989, 0.0003], ["Si", 0.1676, 0.8349, 0.0006], ["Si", 0.0016, 0.9995, 0.9995], ["Si", 0.1717, 0.3434, 0.9984], ["Si", 0.3328, 0.6659, 0.0014], ["Si", 0.333, 0.1676, 0.9994], ["Si", 0.5055, 0.5073, 0.0007], ["Si", 0.6662, 0.8285, 0.0006], ["Si", 0.5023, 0.0019, 0.0013], ["Si", 0.6655, 0.335, 0.0006], ["Si", 0.8417, 0.6705, 0.0005], ["Si", 0.8246, 0.1619, 0.9985], ["C", 0.1655, 0.666, 0.0135], ["C", 0.3352, 0.0022, 0.0131], ["C", 0.1671, 0.1713, 0.0115], ["C", 0.3365, 0.502, 0.0142], ["C", 0.5006, 0.8333, 0.0134], ["C", 0.4989, 0.3356, 0.0127], ["C", 0.6728, 0.6679, 0.0142], ["C", 0.8327, 0.9996, 0.0119], ["C", 0.6666, 0.1694, 0.0141], ["C", 0.833, 0.5004, 0.0135], ["C", 0.0029, 0.8365, 0.0145], ["C", 0.9976, 0.33, 0.0116], ["Si", 0.1661, 0.6665, 0.0533], ["Si", 0.3335, 0.0005, 0.0531], ["Si", 0.1667, 0.1678, 0.0524], ["Si", 0.3337, 0.4999, 0.0535], ["Si", 0.5001, 0.8332, 0.0533], ["Si", 0.4996, 0.3336, 0.053], ["Si", 0.6681, 0.667, 0.0536], ["Si", 0.8334, 0.0001, 0.0526], ["Si", 0.6671, 0.1675, 0.0535], ["Si", 0.8333, 0.5002, 0.0533], ["Si", 0.0002, 0.8338, 0.0536], ["Si", 0.9993, 0.3321, 0.0524], ["C", 0.1667, 0.5, 0.0664], ["C", 0.3333, 0.8333, 0.0664], ["C", 0.1667, 1.0, 0.0664], ["C", 0.3333, 0.3333, 0.0664], ["C", 0.5, 0.6667, 0.0664], ["C", 0.5, 0.1667, 0.0664], ["C", 0.6667, 0.5, 0.0664], ["C", 0.8333, 0.8333, 0.0664], ["C", 0.6667, 1.0, 0.0664], ["C", 0.8333, 0.3333, 0.0664], ["C", 0.0, 0.6667, 0.0664], ["C", 0.0, 0.1667, 0.0664], ["Si", 0.1667, 0.5, 0.1064], ["Si", 0.3333, 0.8333, 0.1064], ["Si", 0.1667, 1.0, 0.1064], ["Si", 0.3333, 0.3333, 0.1064], ["Si", 0.5, 0.6667, 0.1064], ["Si", 0.5, 0.1667, 0.1064], ["Si", 0.6667, 0.5, 0.1064], ["Si", 0.8333, 0.8333, 0.1064], ["Si", 0.6667, 1.0, 0.1064], ["Si", 0.8333, 0.3333, 0.1064], ["Si", 0.0, 0.6667, 0.1064], ["Si", 0.0, 0.1667, 0.1064], ["C", 0.1667, 0.6667, 0.1197], ["C", 0.3333, 0.0, 0.1197], ["C", 0.1667, 0.1667, 0.1197], ["C", 0.3333, 0.5, 0.1197], ["C", 0.5, 0.8333, 0.1197], ["C", 0.5, 0.3333, 0.1197], ["C", 0.6667, 0.6667, 0.1197], ["C", 0.8333, 0.0, 0.1197], ["C", 0.6667, 0.1667, 0.1197], ["C", 0.8333, 0.5, 0.1197], ["C", 0.0, 0.8333, 0.1197], ["C", 0.0, 0.3333, 0.1197], ["Si", 0.1667, 0.6667, 0.1596], ["Si", 0.3333, 0.0, 0.1596], ["Si", 0.1667, 0.1667, 0.1596], ["Si", 0.3333, 0.5, 0.1596], ["Si", 0.5, 0.8333, 0.1596], ["Si", 0.5, 0.3333, 0.1596], ["Si", 0.6667, 0.6667, 0.1596], ["Si", 0.8333, 0.0, 0.1596], ["Si", 0.6667, 0.1667, 0.1596], ["Si", 0.8333, 0.5, 0.1596], ["Si", 0.0, 0.8333, 0.1596], ["Si", 0.0, 0.3333, 0.1596], ["C", 1.0, 0.5, 0.1727], ["C", 0.1667, 0.8333, 0.1727], ["C", 0.0, 0.0, 0.1727], ["C", 0.1667, 0.3333, 0.1727], ["C", 0.3333, 0.6667, 0.1727], ["C", 0.3333, 0.1667, 0.1727], ["C", 0.5, 0.5, 0.1727], ["C", 0.6667, 0.8333, 0.1727], ["C", 0.5, 1.0, 0.1727], ["C", 0.6667, 0.3333, 0.1727], ["C", 0.8333, 0.6667, 0.1727], ["C", 0.8333, 0.1667, 0.1727], ["Si", 1.0, 0.5, 0.2128], ["Si", 0.1667, 0.8333, 0.2128], ["Si", 0.0, 0.0, 0.2128], ["Si", 0.1667, 0.3333, 0.2128], ["Si", 0.3333, 0.6667, 0.2128], ["Si", 0.3333, 0.1667, 0.2128], ["Si", 0.5, 0.5, 0.2128], ["Si", 0.6667, 0.8333, 0.2128], ["Si", 0.5, 1.0, 0.2128], ["Si", 0.6667, 0.3333, 0.2128], ["Si", 0.8333, 0.6667, 0.2128], ["Si", 0.8333, 0.1667, 0.2128], ["C", 0.1667, 0.6667, 0.2261], ["C", 0.3333, 0.0, 0.2261], ["C", 0.1667, 0.1667, 0.2261], ["C", 0.3333, 0.5, 0.2261], ["C", 0.5, 0.8333, 0.2261], ["C", 0.5, 0.3333, 0.2261], ["C", 0.6667, 0.6667, 0.2261], ["C", 0.8333, 0.0, 0.2261], ["C", 0.6667, 0.1667, 0.2261], ["C", 0.8333, 0.5, 0.2261], ["C", 0.0, 0.8333, 0.2261], ["C", 0.0, 0.3333, 0.2261], ["H", 0.1667, 0.6667, 0.2487], ["H", 0.3333, 0.0, 0.2487], ["H", 0.1667, 0.1667, 0.2487], ["H", 0.3333, 0.5, 0.2487], ["H", 0.5, 0.8333, 0.2487], ["H", 0.5, 0.3333, 0.2487], ["H", 0.6667, 0.6667, 0.2487], ["H", 0.8333, 0.0, 0.2487], ["H", 0.6667, 0.1667, 0.2487], ["H", 0.8333, 0.5, 0.2487], ["H", 0.0, 0.8333, 0.2487], ["H", 0.0, 0.3333, 0.2487], ["O", 0.1815, 0.8452, 0.6139], ["Ti", 0.1659, 0.1868, 0.6344], ["O", 0.2967, 0.3502, 0.7711], ["O", 0.3004, 0.033, 0.9219], ["O", 0.7682, 0.1349, 0.7764], ["O", 0.563, 0.3856, 0.7701], ["O", 0.8804, 0.9722, 0.6922], ["O", 0.8352, 0.6812, 0.611], ["O", 0.7351, 0.0387, 0.7194], ["O", 0.5853, 0.8869, 0.6555], ["O", 0.3472, 0.6188, 0.6995], ["O", 0.6247, 0.6683, 0.9247], ["O", 0.5042, 0.5803, 0.7442], ["B", 0.2495, 0.5222, 0.9516], ["O", 0.1065, 0.5543, 0.871], ["Ti", 0.6347, 0.2691, 0.7747], ["O", 0.6855, 0.4652, 0.8526], ["O", 0.6466, 0.8089, 0.6136], ["B", 0.8637, 0.2064, 0.6382], ["O", 0.9887, 0.1136, 0.7402], ["O", 0.1916, 0.386, 0.9642], ["Ti", 0.9153, 0.5164, 0.9333], ["O", 0.7285, 0.4613, 0.9229], ["O", 0.4901, 0.0192, 0.6136], ["Ti", 0.4542, 0.7148, 0.7373], ["Ti", 0.4633, 0.037, 0.902], ["B", 0.4514, 0.4998, 0.6393], ["O", 0.7096, 0.6563, 0.8178], ["O", 0.507, 0.6392, 0.6523], ["O", 0.4987, 0.2566, 0.9269], ["O", 0.9815, 0.2166, 0.6533], ["B", 0.7431, 0.7389, 0.9071], ["B", 0.6441, 0.2886, 0.7174], ["O", 0.5057, 0.2545, 0.7214], ["B", 0.6976, 0.5642, 0.8348], ["O", 0.9018, 0.296, 0.6937], ["O", 0.7748, 0.2476, 0.6508], ["Ti", 0.373, 0.2531, 0.6863], ["O", 0.4465, 0.8778, 0.7145], ["B", 0.7534, 0.9373, 0.705], ["O", 0.5195, 0.0097, 0.9669], ["Ti", 0.4331, 0.3807, 0.7443], ["O", 0.7822, 0.1367, 0.9642], ["B", 0.5929, 0.712, 0.8656], ["O", 0.4822, 0.577, 0.8578], ["O", 0.873, 0.348, 0.86], ["Ti", 0.4313, 0.8023, 0.6821], ["B", 0.3703, 0.15, 0.939], ["O", 0.0788, 0.9028, 0.7115], ["Ti", 0.6882, 0.2941, 0.8497], ["O", 0.127, 0.3223, 0.6951], ["Ti", 0.2013, 0.6634, 0.9021], ["O", 0.3239, 0.6489, 0.967], ["O", 0.0044, 0.9824, 0.9651], ["Ti", 0.6391, 0.6174, 0.6917], ["O", 0.1369, 0.5352, 0.6659], ["O", 0.4907, 0.0837, 0.7737], ["O", 0.7139, 0.7319, 0.8792], ["O", 0.7344, 0.2949, 0.7389], ["B", 0.6468, 0.0735, 0.9512], ["O", 0.989, 0.4917, 0.966], ["O", 0.5884, 0.8338, 0.8583], ["O", 0.3083, 0.1461, 0.6139], ["Ti", 0.9846, 0.7179, 0.6979], ["B", 0.2691, 0.4158, 0.7932], ["O", 0.3636, 0.3704, 0.6527], ["B", 0.581, 0.7812, 0.6393], ["O", 0.691, 0.3151, 0.6897], ["O", 0.4193, 0.1314, 0.6653], ["O", 0.8394, 0.1587, 0.612], ["O", 0.1623, 0.4516, 0.7891], ["O", 0.9491, 0.4139, 0.9074], ["B", 0.7862, 0.2838, 0.6784], ["O", 0.8825, 0.8102, 0.9164], ["O", 0.5257, 0.5363, 0.9662], ["Ti", 0.8118, 0.5433, 0.6351], ["O", 0.3405, 0.4447, 0.8185], ["B", 0.9759, 0.4357, 0.8786], ["O", 0.7979, 0.6436, 0.7102], ["O", 0.6884, 0.378, 0.6133], ["O", 0.5302, 0.827, 0.7679], ["O", 0.2507, 0.5955, 0.7471], ["Ti", 0.1513, 0.5109, 0.7078], ["B", 0.6273, 0.3557, 0.9391], ["Ti", 0.0117, 0.8395, 0.9448], ["O", 0.3559, 0.8412, 0.8943], ["O", 0.6924, 0.5579, 0.6596], ["O", 0.1727, 0.3325, 0.6122], ["O", 0.6633, 0.3358, 0.9661], ["B", 0.0074, 0.2772, 0.68], ["O", 0.2976, 0.8322, 0.6599], ["B", 0.4051, 0.5696, 0.8337], ["O", 0.034, 0.3899, 0.7439], ["Ti", 0.3493, 0.0029, 0.6371], ["O", 0.4847, 0.4482, 0.7008], ["O", 0.4031, 0.6917, 0.825], ["Ti", 0.0706, 0.0683, 0.7098], ["Ti", 0.581, 0.9898, 0.7864], ["O", 0.3296, 0.1674, 0.9651], ["O", 0.6542, 0.8007, 0.9663], ["O", 0.17, 0.1226, 0.6705], ["Ti", 0.8663, 0.184, 0.7427], ["O", 0.9907, 0.5247, 0.6136], ["O", 0.5302, 0.9488, 0.8232], ["Ti", 0.1527, 0.6542, 0.6393], ["O", 0.2403, 0.5437, 0.9235], ["O", 0.2977, 0.6584, 0.6139], ["B", 0.1456, 0.476, 0.7615], ["O", 0.8666, 0.6792, 0.9656], ["O", 0.5417, 0.1468, 0.8712], ["B", 0.5038, 0.8242, 0.8358], ["O", 0.0596, 0.6942, 0.9198], ["O", 0.4902, 0.5018, 0.6121], ["O", 0.6838, 0.2805, 0.8124], ["O", 0.023, 0.0325, 0.6139], ["O", 0.6272, 0.0757, 0.9229], ["O", 0.2666, 0.2123, 0.7198], ["O", 0.9813, 0.6643, 0.6594], ["B", 0.6039, 0.6696, 0.9526], ["O", 0.1609, 0.8398, 0.9667], ["O", 0.0627, 0.6195, 0.7123], ["O", 0.6346, 0.793, 0.7044]]}, "structure_after_r2scan": {"lattice_angstrom": [[9.228, 5.328, 0.0], [-9.228, 5.328, 0.0], [0.0, 0.0, 47.339]], "sites_fractional": [["Si", 0.9978, 0.5022, 0.5789], ["Si", 0.1666, 0.8329, 0.5793], ["Si", 0.9993, 0.0009, 0.5784], ["Si", 0.1664, 0.3326, 0.578], ["Si", 0.3264, 0.6643, 0.579], ["Si", 0.3287, 0.1619, 0.5783], ["Si", 0.4968, 0.4971, 0.578], ["Si", 0.6612, 0.8278, 0.5795], ["Si", 0.4985, 0.001, 0.5786], ["Si", 0.6691, 0.3387, 0.5797], ["Si", 0.8328, 0.6676, 0.5777], ["Si", 0.8323, 0.1653, 0.578], ["C", 0.1634, 0.6665, 0.5651], ["C", 0.3319, 0.9986, 0.5651], ["C", 0.1655, 0.1661, 0.5646], ["C", 0.332, 0.5007, 0.5654], ["C", 0.4972, 0.8322, 0.5666], ["C", 0.4979, 0.3302, 0.5662], ["C", 0.6644, 0.6649, 0.5655], ["C", 0.8292, 0.9961, 0.5662], ["C", 0.6665, 0.1686, 0.5664], ["C", 0.833, 0.5014, 0.5648], ["C", 0.0004, 0.8347, 0.566], ["C", 0.9988, 0.3342, 0.5661], ["Si", 0.1659, 0.6667, 0.5256], ["Si", 0.3328, 0.9995, 0.5256], ["Si", 0.1667, 0.1665, 0.5253], ["Si", 0.333, 0.5002, 0.5257], ["Si", 0.4993, 0.833, 0.5261], ["Si", 0.4997, 0.3323, 0.526], ["Si", 0.6662, 0.6664, 0.5257], ["Si", 0.8323, 0.9987, 0.5259], ["Si", 0.6664, 0.1673, 0.526], ["Si", 0.8333, 0.5001, 0.5255], ["Si", 0.0005, 0.8336, 0.5258], ["Si", 0.9999, 0.3339, 0.5259], ["C", 0.1667, 0.5, 0.5125], ["C", 0.3333, 0.8333, 0.5125], ["C", 0.1667, 1.0, 0.5125], ["C", 0.3333, 0.3333, 0.5125], ["C", 0.5, 0.6667, 0.5125], ["C", 0.5, 0.1667, 0.5125], ["C", 0.6667, 0.5, 0.5125], ["C", 0.8333, 0.8333, 0.5125], ["C", 0.6667, 1.0, 0.5125], ["C", 0.8333, 0.3333, 0.5125], ["C", 0.0, 0.6667, 0.5125], ["C", 0.0, 0.1667, 0.5125], ["Si", 0.1667, 0.5, 0.4725], ["Si", 0.3333, 0.8333, 0.4725], ["Si", 0.1667, 1.0, 0.4725], ["Si", 0.3333, 0.3333, 0.4725], ["Si", 0.5, 0.6667, 0.4725], ["Si", 0.5, 0.1667, 0.4725], ["Si", 0.6667, 0.5, 0.4725], ["Si", 0.8333, 0.8333, 0.4725], ["Si", 0.6667, 1.0, 0.4725], ["Si", 0.8333, 0.3333, 0.4725], ["Si", 0.0, 0.6667, 0.4725], ["Si", 0.0, 0.1667, 0.4725], ["C", 0.1667, 0.6667, 0.4592], ["C", 0.3333, 0.0, 0.4592], ["C", 0.1667, 0.1667, 0.4592], ["C", 0.3333, 0.5, 0.4592], ["C", 0.5, 0.8333, 0.4592], ["C", 0.5, 0.3333, 0.4592], ["C", 0.6667, 0.6667, 0.4592], ["C", 0.8333, 0.0, 0.4592], ["C", 0.6667, 0.1667, 0.4592], ["C", 0.8333, 0.5, 0.4592], ["C", 0.0, 0.8333, 0.4592], ["C", 0.0, 0.3333, 0.4592], ["Si", 0.1667, 0.6667, 0.4193], ["Si", 0.3333, 0.0, 0.4193], ["Si", 0.1667, 0.1667, 0.4193], ["Si", 0.3333, 0.5, 0.4193], ["Si", 0.5, 0.8333, 0.4193], ["Si", 0.5, 0.3333, 0.4193], ["Si", 0.6667, 0.6667, 0.4193], ["Si", 0.8333, 0.0, 0.4193], ["Si", 0.6667, 0.1667, 0.4193], ["Si", 0.8333, 0.5, 0.4193], ["Si", 0.0, 0.8333, 0.4193], ["Si", 0.0, 0.3333, 0.4193], ["C", 1.0, 0.5, 0.4061], ["C", 0.1667, 0.8333, 0.4061], ["C", 0.0, 0.0, 0.4061], ["C", 0.1667, 0.3333, 0.4061], ["C", 0.3333, 0.6667, 0.4061], ["C", 0.3333, 0.1667, 0.4061], ["C", 0.5, 0.5, 0.4061], ["C", 0.6667, 0.8333, 0.4061], ["C", 0.5, 1.0, 0.4061], ["C", 0.6667, 0.3333, 0.4061], ["C", 0.8333, 0.6667, 0.4061], ["C", 0.8333, 0.1667, 0.4061], ["Si", 1.0, 0.5, 0.3661], ["Si", 0.1667, 0.8333, 0.3661], ["Si", 0.0, 0.0, 0.3661], ["Si", 0.1667, 0.3333, 0.3661], ["Si", 0.3333, 0.6667, 0.3661], ["Si", 0.3333, 0.1667, 0.3661], ["Si", 0.5, 0.5, 0.3661], ["Si", 0.6667, 0.8333, 0.3661], ["Si", 0.5, 1.0, 0.3661], ["Si", 0.6667, 0.3333, 0.3661], ["Si", 0.8333, 0.6667, 0.3661], ["Si", 0.8333, 0.1667, 0.3661], ["C", 0.1667, 0.6667, 0.3528], ["C", 0.3333, 0.0, 0.3528], ["C", 0.1667, 0.1667, 0.3528], ["C", 0.3333, 0.5, 0.3528], ["C", 0.5, 0.8333, 0.3528], ["C", 0.5, 0.3333, 0.3528], ["C", 0.6667, 0.6667, 0.3528], ["C", 0.8333, 0.0, 0.3528], ["C", 0.6667, 0.1667, 0.3528], ["C", 0.8333, 0.5, 0.3528], ["C", 0.0, 0.8333, 0.3528], ["C", 0.0, 0.3333, 0.3528], ["H", 0.1667, 0.6667, 0.3302], ["H", 0.3333, 0.0, 0.3302], ["H", 0.1667, 0.1667, 0.3302], ["H", 0.3333, 0.5, 0.3302], ["H", 0.5, 0.8333, 0.3302], ["H", 0.5, 0.3333, 0.3302], ["H", 0.6667, 0.6667, 0.3302], ["H", 0.8333, 0.0, 0.3302], ["H", 0.6667, 0.1667, 0.3302], ["H", 0.8333, 0.5, 0.3302], ["H", 0.0, 0.8333, 0.3302], ["H", 0.0, 0.3333, 0.3302], ["Si", 0.9985, 0.4984, 1.0], ["Si", 0.1659, 0.8332, 0.9997], ["Si", 0.9998, 0.9998, 0.9999], ["Si", 0.1724, 0.3415, 0.9989], ["Si", 0.3321, 0.6646, 0.0013], ["Si", 0.3351, 0.1668, 0.998], ["Si", 0.5048, 0.507, 0.001], ["Si", 0.6651, 0.8286, 0.001], ["Si", 0.5039, 0.0013, 0.0009], ["Si", 0.6669, 0.3346, 0.0007], ["Si", 0.8369, 0.6696, 0.0022], ["Si", 0.8266, 0.1626, 0.9993], ["C", 0.1655, 0.6662, 0.0131], ["C", 0.3349, 0.0006, 0.0122], ["C", 0.1687, 0.1698, 0.011], ["C", 0.3363, 0.5014, 0.0144], ["C", 0.4995, 0.8324, 0.0134], ["C", 0.4992, 0.3349, 0.0122], ["C", 0.6701, 0.6677, 0.0151], ["C", 0.8321, 0.9992, 0.0126], ["C", 0.6669, 0.169, 0.0142], ["C", 0.8339, 0.5003, 0.0136], ["C", 0.0028, 0.8365, 0.0145], ["C", 0.9988, 0.3303, 0.0118], ["Si", 0.1661, 0.6666, 0.0531], ["Si", 0.3335, 0.0001, 0.0527], ["Si", 0.1673, 0.1675, 0.0523], ["Si", 0.3338, 0.4999, 0.0536], ["Si", 0.4997, 0.8329, 0.0533], ["Si", 0.4994, 0.3333, 0.0528], ["Si", 0.6673, 0.6668, 0.054], ["Si", 0.8331, 0.9997, 0.0529], ["Si", 0.6669, 0.1673, 0.0535], ["Si", 0.8335, 0.4999, 0.0534], ["Si", 0.0006, 0.834, 0.0536], ["Si", 0.9995, 0.3322, 0.0525], ["C", 0.1667, 0.5, 0.0664], ["C", 0.3333, 0.8333, 0.0664], ["C", 0.1667, 1.0, 0.0664], ["C", 0.3333, 0.3333, 0.0664], ["C", 0.5, 0.6667, 0.0664], ["C", 0.5, 0.1667, 0.0664], ["C", 0.6667, 0.5, 0.0664], ["C", 0.8333, 0.8333, 0.0664], ["C", 0.6667, 1.0, 0.0664], ["C", 0.8333, 0.3333, 0.0664], ["C", 0.0, 0.6667, 0.0664], ["C", 0.0, 0.1667, 0.0664], ["Si", 0.1667, 0.5, 0.1064], ["Si", 0.3333, 0.8333, 0.1064], ["Si", 0.1667, 1.0, 0.1064], ["Si", 0.3333, 0.3333, 0.1064], ["Si", 0.5, 0.6667, 0.1064], ["Si", 0.5, 0.1667, 0.1064], ["Si", 0.6667, 0.5, 0.1064], ["Si", 0.8333, 0.8333, 0.1064], ["Si", 0.6667, 1.0, 0.1064], ["Si", 0.8333, 0.3333, 0.1064], ["Si", 0.0, 0.6667, 0.1064], ["Si", 0.0, 0.1667, 0.1064], ["C", 0.1667, 0.6667, 0.1197], ["C", 0.3333, 0.0, 0.1197], ["C", 0.1667, 0.1667, 0.1197], ["C", 0.3333, 0.5, 0.1197], ["C", 0.5, 0.8333, 0.1197], ["C", 0.5, 0.3333, 0.1197], ["C", 0.6667, 0.6667, 0.1197], ["C", 0.8333, 0.0, 0.1197], ["C", 0.6667, 0.1667, 0.1197], ["C", 0.8333, 0.5, 0.1197], ["C", 0.0, 0.8333, 0.1197], ["C", 0.0, 0.3333, 0.1197], ["Si", 0.1667, 0.6667, 0.1596], ["Si", 0.3333, 0.0, 0.1596], ["Si", 0.1667, 0.1667, 0.1596], ["Si", 0.3333, 0.5, 0.1596], ["Si", 0.5, 0.8333, 0.1596], ["Si", 0.5, 0.3333, 0.1596], ["Si", 0.6667, 0.6667, 0.1596], ["Si", 0.8333, 0.0, 0.1596], ["Si", 0.6667, 0.1667, 0.1596], ["Si", 0.8333, 0.5, 0.1596], ["Si", 0.0, 0.8333, 0.1596], ["Si", 0.0, 0.3333, 0.1596], ["C", 1.0, 0.5, 0.1727], ["C", 0.1667, 0.8333, 0.1727], ["C", 0.0, 0.0, 0.1727], ["C", 0.1667, 0.3333, 0.1727], ["C", 0.3333, 0.6667, 0.1727], ["C", 0.3333, 0.1667, 0.1727], ["C", 0.5, 0.5, 0.1727], ["C", 0.6667, 0.8333, 0.1727], ["C", 0.5, 1.0, 0.1727], ["C", 0.6667, 0.3333, 0.1727], ["C", 0.8333, 0.6667, 0.1727], ["C", 0.8333, 0.1667, 0.1727], ["Si", 1.0, 0.5, 0.2128], ["Si", 0.1667, 0.8333, 0.2128], ["Si", 0.0, 0.0, 0.2128], ["Si", 0.1667, 0.3333, 0.2128], ["Si", 0.3333, 0.6667, 0.2128], ["Si", 0.3333, 0.1667, 0.2128], ["Si", 0.5, 0.5, 0.2128], ["Si", 0.6667, 0.8333, 0.2128], ["Si", 0.5, 1.0, 0.2128], ["Si", 0.6667, 0.3333, 0.2128], ["Si", 0.8333, 0.6667, 0.2128], ["Si", 0.8333, 0.1667, 0.2128], ["C", 0.1667, 0.6667, 0.2261], ["C", 0.3333, 0.0, 0.2261], ["C", 0.1667, 0.1667, 0.2261], ["C", 0.3333, 0.5, 0.2261], ["C", 0.5, 0.8333, 0.2261], ["C", 0.5, 0.3333, 0.2261], ["C", 0.6667, 0.6667, 0.2261], ["C", 0.8333, 0.0, 0.2261], ["C", 0.6667, 0.1667, 0.2261], ["C", 0.8333, 0.5, 0.2261], ["C", 0.0, 0.8333, 0.2261], ["C", 0.0, 0.3333, 0.2261], ["H", 0.1667, 0.6667, 0.2487], ["H", 0.3333, 0.0, 0.2487], ["H", 0.1667, 0.1667, 0.2487], ["H", 0.3333, 0.5, 0.2487], ["H", 0.5, 0.8333, 0.2487], ["H", 0.5, 0.3333, 0.2487], ["H", 0.6667, 0.6667, 0.2487], ["H", 0.8333, 0.0, 0.2487], ["H", 0.6667, 0.1667, 0.2487], ["H", 0.8333, 0.5, 0.2487], ["H", 0.0, 0.8333, 0.2487], ["H", 0.0, 0.3333, 0.2487], ["O", 0.1804, 0.8346, 0.6142], ["Ti", 0.1557, 0.166, 0.6324], ["O", 0.3032, 0.2961, 0.7676], ["O", 0.3639, 0.0585, 0.9199], ["O", 0.805, 0.0536, 0.7789], ["O", 0.5625, 0.3404, 0.7776], ["O", 0.8967, 0.9365, 0.6911], ["O", 0.8368, 0.6697, 0.6124], ["O", 0.7552, 0.0009, 0.7202], ["O", 0.5764, 0.8636, 0.6582], ["O", 0.3724, 0.5582, 0.7004], ["O", 0.6409, 0.6714, 0.9256], ["O", 0.5395, 0.5331, 0.74], ["B", 0.2619, 0.5157, 0.9519], ["O", 0.1374, 0.5179, 0.8699], ["Ti", 0.621, 0.2092, 0.776], ["O", 0.7467, 0.4445, 0.8434], ["O", 0.6493, 0.8098, 0.614], ["B", 0.8644, 0.1973, 0.6388], ["O", 0.0129, 0.0654, 0.7387], ["O", 0.1965, 0.3805, 0.9647], ["Ti", 0.9447, 0.4905, 0.9291], ["O", 0.7638, 0.4643, 0.9243], ["O", 0.4901, 0.0086, 0.6133], ["Ti", 0.4791, 0.6751, 0.7353], ["Ti", 0.4902, 0.0218, 0.8994], ["B", 0.447, 0.4896, 0.6383], ["O", 0.7371, 0.642, 0.8158], ["O", 0.4925, 0.6273, 0.6497], ["O", 0.5128, 0.3045, 0.9286], ["O", 0.9783, 0.1923, 0.6528], ["B", 0.7529, 0.6986, 0.9077], ["B", 0.6616, 0.2286, 0.7253], ["O", 0.531, 0.1958, 0.7359], ["B", 0.7441, 0.5456, 0.8286], ["O", 0.9166, 0.2714, 0.6951], ["O", 0.7838, 0.2431, 0.6535], ["Ti", 0.3698, 0.2364, 0.6812], ["O", 0.4404, 0.805, 0.7129], ["B", 0.7737, 0.8999, 0.7058], ["O", 0.5284, 0.0087, 0.9666], ["Ti", 0.4567, 0.3308, 0.7451], ["O", 0.7913, 0.1399, 0.9649], ["B", 0.5946, 0.6157, 0.8674], ["O", 0.4963, 0.484, 0.8559], ["O", 0.9114, 0.3074, 0.8568], ["Ti", 0.405, 0.7343, 0.6785], ["B", 0.4015, 0.1724, 0.9379], ["O", 0.0981, 0.8601, 0.71], ["Ti", 0.7308, 0.2649, 0.8464], ["O", 0.1395, 0.2907, 0.6924], ["Ti", 0.2333, 0.6455, 0.899], ["O", 0.3232, 0.6443, 0.9669], ["O", 0.9954, 0.9842, 0.9652], ["Ti", 0.6616, 0.5719, 0.701], ["O", 0.2004, 0.56, 0.667], ["O", 0.5057, 0.0139, 0.7784], ["O", 0.7113, 0.6324, 0.8821], ["O", 0.7595, 0.2372, 0.7454], ["B", 0.6573, 0.0727, 0.9517], ["O", 0.9937, 0.4899, 0.9656], ["O", 0.5825, 0.7364, 0.8626], ["O", 0.3051, 0.1369, 0.6134], ["Ti", 0.0035, 0.6718, 0.7], ["B", 0.2792, 0.3505, 0.792], ["O", 0.3635, 0.364, 0.6528], ["B", 0.5787, 0.7711, 0.639], ["O", 0.6882, 0.2556, 0.6971], ["O", 0.4334, 0.1269, 0.6638], ["O", 0.837, 0.1589, 0.6121], ["O", 0.1804, 0.3975, 0.7896], ["O", 0.9637, 0.3713, 0.9047], ["B", 0.7933, 0.2549, 0.6821], ["O", 0.896, 0.7855, 0.9143], ["O", 0.5269, 0.5398, 0.9666], ["Ti", 0.811, 0.5298, 0.6362], ["O", 0.3482, 0.3615, 0.8169], ["B", 0.0064, 0.3979, 0.8766], ["O", 0.8232, 0.5911, 0.716], ["O", 0.6903, 0.3694, 0.6139], ["O", 0.551, 0.7763, 0.7671], ["O", 0.2759, 0.5454, 0.7479], ["Ti", 0.1782, 0.4723, 0.7098], ["B", 0.6468, 0.3714, 0.94], ["Ti", 0.9923, 0.8315, 0.948], ["O", 0.3821, 0.828, 0.8916], ["O", 0.7035, 0.552, 0.6636], ["O", 0.1717, 0.3229, 0.6123], ["O", 0.6692, 0.3314, 0.9664], ["B", 0.0125, 0.2465, 0.68], ["O", 0.3015, 0.8241, 0.6593], ["B", 0.4216, 0.4854, 0.8323], ["O", 0.0565, 0.3416, 0.7444], ["Ti", 0.3504, 0.9901, 0.6368], ["O", 0.5214, 0.3788, 0.7018], ["O", 0.4294, 0.6124, 0.8236], ["Ti", 0.0874, 0.0245, 0.7076], ["Ti", 0.6117, 0.9329, 0.7891], ["O", 0.3357, 0.1601, 0.9634], ["O", 0.6544, 0.8028, 0.9666], ["O", 0.1682, 0.0902, 0.6669], ["Ti", 0.888, 0.1314, 0.7459], ["O", 0.9955, 0.5162, 0.6139], ["O", 0.5641, 0.8706, 0.8252], ["Ti", 0.1619, 0.6477, 0.6385], ["O", 0.266, 0.5319, 0.9233], ["O", 0.3024, 0.6552, 0.6132], ["B", 0.1678, 0.4257, 0.7621], ["O", 0.8472, 0.682, 0.9675], ["O", 0.5806, 0.137, 0.869], ["B", 0.5237, 0.7402, 0.8371], ["O", 0.0872, 0.6626, 0.9154], ["O", 0.4936, 0.4879, 0.612], ["O", 0.7097, 0.2136, 0.8102], ["O", 0.0136, 0.017, 0.613], ["O", 0.6442, 0.0711, 0.9231], ["O", 0.2859, 0.17, 0.7162], ["O", 0.9852, 0.6238, 0.6612], ["B", 0.6108, 0.6727, 0.9532], ["O", 0.1483, 0.83, 0.9654], ["O", 0.0904, 0.5815, 0.7143], ["O", 0.6635, 0.7535, 0.7078]]}, "definitions": "The barrier for holes is the channel's valence edge less the insulator's, and that for electrons is the insulator's conduction edge less the channel's. By our own rule, the glass's valence edge passes over one filled level for every 20 anions, which in oxides usually puts it 0.2 to 0.7 eV under the highest, and with nitrogen can put it further. Its conduction edge passes over up to as many empty levels that are spread over fewer than ten atoms.", "run_times": ["r²SCAN and HSE06 on the channel's crystal (8 atoms): 8 s on 16 vCPUs (Intel Xeon).", "melt, quench and vibrations of the glass with PET-MAD, 6 runs (110 atoms): 1,914 to 2,860 s each on 4 vCPUs (AMD EPYC).", "r²SCAN relaxation of the glass in the DFT code, 6 runs (110 atoms): 242 to 987 s each on 16 vCPUs (AMD EPYC, Intel Xeon).", "levels of the glass in the DFT code, once with HSE06 and twice with dielectric-dependent PBE0, 6 runs (110 atoms): 272 to 730 s each on 16 vCPUs (AMD EPYC, Intel Xeon).", "melt and quench of the insulator on the channel with PET-MAD, 10 runs (290 atoms): 755 to 3,116 s each on 16 vCPUs (AMD EPYC, Intel Xeon).", "r²SCAN relaxation of the stack in the DFT code, 10 runs (386 atoms): 198 to 792 s each on 16 vCPUs (Intel Xeon)."]}